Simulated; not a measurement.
{"formula": "LiZnF3", "space_group": "R3c", "property": "refractive index and optical absorption", "method": {"name": "r²SCAN by independent particles, moved to HSE06's gap, without excitons, local fields, phonons or spin–orbit coupling", "program": "dft", "known_error": "In our tests on 54 crystals with direct gaps over 1.2 eV, it missed the refractive index measured below the gap by 3% on average, while Abbe numbers were about a quarter too high, and absorption near the edge was often only half the measured."}, "notes": ["The onsets rest on HSE06's gap, which is too narrow in such halides, and leave out excitons, which lower a real edge and so take back part of that error. In our tests on five, that gap lay from 1.5 eV under the measured edge of absorption to 0.3 above it.", "The remaining notes are on the crystal's structure and ground state.", "The gap of a halide in r²SCAN is typically 25 to 35% too narrow, by our tests."], "values": {"refractive_index_at_long_wavelengths": 1.46, "electronic_permittivity": 2.14, "refractive_index_at_589_nm": 1.47, "birefringence_at_long_wavelengths": 0.005, "birefringence_at_589_nm": 0.005, "abbe_number": 97, "onset_of_direct_absorption_at_1_per_μm_eV": 8.05, "onset_above_band_gap_eV": 1.02, "onset_of_direct_absorption_at_10_per_μm_eV": 8.6, "direct_absorption_at_589_nm_per_μm": 0, "efficiency_of_an_ideal_solar_cell_0.5_μm_thick_by_direct_absorption_percent": 0.0}, "structure": {"cell": {"a": 5.065, "c": 13.77}, "sites": [["Li", "6a", 0, 0, 0], ["Zn", "6a", 0, 0, 0.2069], ["F", "18b", 0.0021, 0.3092, 0.1071]], "relaxed_in": "r²SCAN", "starting_structure": "a calculated one, made by putting other elements into a structure from the Materials Project or the Crystallography Open Database and relaxing it with the learned potential PET-OMat"}, "ground_state": {"method": "r²SCAN", "program": "dft", "energy_above_hull_meV_per_atom": 6, "magnetic_order": "none"}, "notes_on_the_results": {"notes": ["Every transition is moved up by 1.80 eV, which makes the least direct gap 7.03 eV, as in HSE06. That is also its band gap.", "The transition across r²SCAN's least direct gap, at Γ, is forbidden or nearly so: its Kane energy 2|p|²/m is under 0.01 eV. The first transition at that point whose mean Kane energy is 1 eV or more lies 1.31 eV higher.", "Direct absorption that is under 1 per μm, but can still matter in a thick piece, begins at the least direct gap of 7.03 eV.", "Some polarisation reaches 1 per μm at 8.02 eV, and at 8.11 eV all of them do, a spread of 0.10 eV. By axis, it is first reached at 8.02 eV across c and 8.11 eV along c.", "Up to 14 eV, the mean ε₂, smoothed by 0.1 eV, has peaks of 1.2 at 10.9 eV and 1.7 at 13.5 eV."]}, "run_times": {"this_property": ["HSE06 single point (10 atoms, 4×4×4 k-mesh): 8 s on 16 vCPUs (AMD EPYC).", "r²SCAN single point with independent-particle optics (10 atoms, 196 k-points, 62 bands, k·p interpolation between the k-points): 50 s on 4 vCPUs (Intel Xeon).", "r²SCAN single point with independent-particle optics (10 atoms, 196 k-points, 1 k-point for the optics, 18 empty bands): 14 s on 4 vCPUs (Intel Xeon).", "Together these used 6.4 vCPU-minutes."]}}